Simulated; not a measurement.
{"formula": "SrScInCl6", "space_group": "P-31c", "property": "band gap", "method": {"name": "HSE06, without phonons or spin–orbit coupling, but for the values that name the coupling", "program": "dft", "known_error": "In our tests on 31 oxides and halides of Zn, Cd, Ga, In, Ge, Sn or Sb, HSE06's gap was nearly always narrower than the measured one, by 0.55 eV on average."}, "structure": {"cell": {"a": 7.141, "c": 12.386}, "sites": [["Sr", "2c", "1/3", "2/3", 0.25], ["Sc", "2d", "2/3", "1/3", 0.25], ["In", "2b", 0, 0, 0], ["Cl", "12i", 0.0406, 0.3907, 0.6329]], "relaxed_in": "r²SCAN+rVV10", "starting_structure": "a calculated one from the Alexandria database"}, "values": {"band_gap_eV": 3.6, "gap_type": "indirect", "valence_top_at": "Γ", "conduction_bottom_at": "M", "least_direct_gap_eV": 3.75, "least_direct_gap_at": "Γ", "band_gap_with_spin_orbit_eV": 3.59}, "ground_state": {"method": "r²SCAN+rVV10", "program": "dft", "energy_above_hull_meV_per_atom": 48, "band_gap_eV": 2.71, "magnetic_order": "none"}, "notes_on_the_results": {"notes": ["The gap with spin–orbit coupling is HSE06's, less the 0.01 eV that the coupling takes from the gap in r²SCAN on this structure."]}, "run_times": {"this_property": ["HSE06 single point with band energies (18 atoms, 32 k-points, bands at 1 k-point): 38 s on 16 vCPUs (Intel Xeon).", "r²SCAN single point, 2 runs (18 atoms): 18 s (32 k-points) and 23 s (75 k-points) on 4 vCPUs (Intel Xeon).", "r²SCAN single point with band energies (18 atoms, 32 k-points, bands at 25 k-points): 13 s on 16 vCPUs (Intel Xeon).", "r²SCAN single point with band energies (18 atoms, 32 k-points, bands at 9 k-points): 30 s on 4 vCPUs (Intel Xeon).", "r²SCAN+SOC single point with band energies (18 atoms, 32 k-points, with a search for the band edges over many further k-points): 25 s on 16 vCPUs (Intel Xeon).", "Together these used 25 vCPU-minutes.", "Of these, the runs added for a study of the band edges with spin–orbit coupling (methods run: r²SCAN, r²SCAN+SOC) used 15 vCPU-minutes.", "A calculation may also rest on runs that weren't added for it."]}}